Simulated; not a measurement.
{"formula": "C16H15Br3S2", "space_group": "P-1", "property": "relaxed structure and formation energy", "method": {"name": "r²SCAN+rVV10", "program": "dft", "known_error": "On molecular and organic crystals with hydrogen in our tests, none with a Hubbard U, it put 14 formation energies 0.1 eV per atom below their measured enthalpies, and made volumes 5% too small, on average. Its competing phases and elements may have used any of our builds. Put on one zero, their energies agreed within 0.13 meV per atom in nine of ten, but about one magnetic run in fifty ended in another state."}, "notes": ["The hull is built from a list of measured and predicted phases of these elements, in the same method. Most of those were relaxed by a learned potential and then loosely by DFT, which in a few left the potential's cell as it was.", "The formation energy leaves out zero-point energy, which matters with so much hydrogen.", "The cohesive energy is relative to free atoms, and not to free molecules.", "An organic compound can lie far above the hull and still keep, since its bonds change only over high barriers.", "The groups are judged by their atoms' distances, and leave out bonds to metals.", "A label such as C1 counts that element's sites, in the structure's order.", "The formation energy is relative to graphite, H₂ molecules, orthorhombic S₈ and solid Br₂.", "Our list of phases has no other structure of this formula, so none was compared.", "In a crystal of molecules, the gap in r²SCAN+rVV10 was typically 35 to 45% narrower than by G₀W₀ in our tests."], "structure": {"cell": {"a": 7.705, "b": 10.519, "c": 10.696, "alpha": 91.45, "beta": 105.47, "gamma": 90.57}, "sites": [["C", "2i", 0.026, 0.4785, 0.2591], ["C", "2i", 0.053, 0.7276, 0.8695], ["C", "2i", 0.0615, 0.6869, 0.3458], ["C", "2i", 0.0493, 0.2949, 0.775], ["C", "2i", 0.0502, 0.3468, 0.2492], ["C", "2i", 0.1094, 0.5566, 0.3682], ["C", "2i", 0.1678, 0.2892, 0.3533], ["C", "2i", 0.2336, 0.7799, 0.8564], ["C", "2i", 0.2164, 0.1518, 0.3482], ["C", "2i", 0.2252, 0.4974, 0.4755], ["C", "2i", 0.2512, 0.3656, 0.4629], ["C", "2i", 0.3372, 0.853, 0.9782], ["C", "2i", 0.3262, 0.5494, 0.5981], ["C", "2i", 0.3732, 0.1333, 0.2865], ["C", "2i", 0.4247, 0.4594, 0.6732], ["C", "2i", 0.4385, -0.0028, 0.2946], ["H", "2i", 0.027, 0.1935, 0.1093], ["H", "2i", 0.0785, 0.6675, 0.9545], ["H", "2i", 0.1007, 0.0935, 0.295], ["H", "2i", 0.209, 0.8406, 0.7718], ["H", "2i", 0.2567, 0.9297, 1.0038], ["H", "2i", 0.2545, 0.1154, 0.4467], ["H", "2i", 0.3146, 0.7008, 0.8366], ["H", "2i", 0.3245, 0.6475, 0.6291], ["H", "2i", 0.3733, 0.7908, 0.0611], ["H", "2i", 0.3315, 0.1627, 0.1853], ["H", "2i", 0.3295, 0.93, 0.2493], ["H", "2i", 0.4617, 0.8948, 0.966], ["H", "2i", 0.4536, 1.0161, 0.7529], ["H", "2i", 0.4898, 0.9706, 0.3957], ["H", "2i", 0.4837, 0.1979, 0.3361], ["S", "2i", 0.104, 0.434, 0.866], ["S", "2i", 0.401, 0.3092, 0.6014], ["Br", "2i", 0.1352, 0.823, 0.4662], ["Br", "2i", 0.1445, 0.1424, 0.8455], ["Br", "2i", 0.4241, 0.5144, 0.1593]], "relaxed_in": "r²SCAN+rVV10", "before_relaxation": {"source": "a measured one from the Crystallography Open Database", "space_group": "P-1", "cell": {"a": 7.932, "b": 10.674, "c": 10.901, "alpha": 91.19, "beta": 106.21, "gamma": 90.16}, "sites": [["C", "2i", 0.0293, 0.4761, 0.2615], ["C", "2i", 0.0412, 0.7253, 0.867], ["C", "2i", 0.0541, 0.6814, 0.3462], ["C", "2i", 0.0574, 0.304, 0.7713], ["C", "2i", 0.0574, 0.3478, 0.2516], ["C", "2i", 0.1066, 0.5533, 0.368], ["C", "2i", 0.1744, 0.2914, 0.3543], ["C", "2i", 0.2172, 0.7761, 0.8593], ["C", "2i", 0.224, 0.1554, 0.3502], ["C", "2i", 0.2248, 0.4957, 0.4744], ["C", "2i", 0.2539, 0.3676, 0.4618], ["C", "2i", 0.3148, 0.849, 0.9791], ["C", "2i", 0.3222, 0.5463, 0.5952], ["C", "2i", 0.3806, 0.138, 0.2954], ["C", "2i", 0.4205, 0.4596, 0.668], ["C", "2i", 0.4432, 0.0049, 0.2993], ["H", "2i", 0.0306, 0.2052, 0.1194], ["H", "2i", 0.0605, 0.6714, 0.9401], ["H", "2i", 0.1243, 0.1078, 0.2981], ["H", "2i", 0.1981, 0.8303, 0.7865], ["H", "2i", 0.2432, 0.9168, 0.9941], ["H", "2i", 0.2533, 0.1228, 0.436], ["H", "2i", 0.2892, 0.7068, 0.8457], ["H", "2i", 0.3179, 0.6297, 0.6204], ["H", "2i", 0.3406, 0.7945, 0.0508], ["H", "2i", 0.3476, 0.1649, 0.2075], ["H", "2i", 0.3533, 0.9529, 0.2443], ["H", "2i", 0.4224, 0.882, 0.9684], ["H", "2i", 0.4527, 0.9989, 0.7291], ["H", "2i", 0.469, 0.9758, 0.3853], ["H", "2i", 0.4767, 0.1914, 0.3433], ["S", "2i", 0.1046, 0.4384, 0.8616], ["S", "2i", 0.4029, 0.3124, 0.5995], ["Br", "2i", 0.1245, 0.8143, 0.464], ["Br", "2i", 0.1564, 0.1539, 0.8404], ["Br", "2i", 0.429, 0.5143, 0.166]]}}, "values": {"formation_energy_eV_per_atom": -0.02, "energy_above_hull_meV_per_atom": 137, "cohesive_energy_eV_per_atom": 4.71, "band_gap_eV": 2.79, "gap_is_direct": true, "least_direct_gap_eV": 2.79, "density_g_per_cm3": 2.03, "volume_Å3_per_atom": 11.6, "magnetic_order": "none", "covalent_groups_of_non_metals_per_formula_unit": {"C16H15Br3S2": 1}, "dimensions_of_bonding": 0, "is_polar": false, "nearest_neighbours_Å": {"C–H": 1.08, "C–C": 1.36, "C–S": 1.72, "C–Br": 1.86}, "neighbours": {"C1 and C11": "2 C at 1.40 to 1.41 Å (125° apart) and 1 S at 1.73 to 1.74 Å", "C2, C8, C9 and C14": "2 H at 1.09 to 1.10 Å (106 to 107° apart) and 2 C at 1.50 to 1.54 Å (C–C–C 112 to 113°)", "C3": "2 C at 1.36 and 1.43 Å (113° apart) and 1 Br at 1.88 Å", "C4 and C15": "1 C at 1.36 Å, 1 S at 1.72 Å and 1 Br at 1.86 to 1.87 Å", "C5, C6, C7 and C10": "3 C at 1.39 to 1.50 Å", "C12 and C16": "3 H at 1.09 to 1.10 Å and 1 C at 1.52 Å", "C13": "1 H at 1.08 Å and 2 C at 1.36 and 1.43 Å (C–C–C 112°)", "H1, H2, H3, H4, H5, H6, H7, H8, H9, H10, H11, H12, H13, H14 and H15": "1 C at 1.08 to 1.10 Å", "S1 and S2": "2 C at 1.72 to 1.74 Å (91° apart)", "Br1, Br2 and Br3": "1 C at 1.86 to 1.88 Å"}, "lowest_mixture_of_other_formulas": [{"formula": "C", "share_of_atoms": 0.389}, {"formula": "CH4", "space_group": "I-43m", "share_of_atoms": 0.278, "formation_energy_eV_per_atom": -0.258, "structure_is_from": "the Materials Project"}, {"formula": "H3SBr", "space_group": "R3m", "share_of_atoms": 0.278, "formation_energy_eV_per_atom": -0.253, "structure_is_from": "OQMD"}, {"formula": "HBr", "space_group": "Cmc2_1", "share_of_atoms": 0.056, "formation_energy_eV_per_atom": -0.264, "structure_is_from": "the Materials Project"}], "energy_above_that_mixture_meV_per_atom": 137}, "measured": ["Measured at an unlisted temperature: a = 7.932 Å, b = 10.674 Å, c = 10.901 Å, α = 91.19°, β = 106.21° and γ = 90.16° (Cauteruccio et al., New Journal of Chemistry, 2014; COD 7054196). The relaxed volume is 5.8% smaller. In the measured cell, the relaxed fractional coordinates put every atom but H within 0.19 Å of its measured place, and every H within 0.35 Å. A measured place of H is often rough, above all where it was found with X-rays, which hardly see H and put it too near the atom that it is bonded to."], "notes_on_the_results": {"notes": ["DFT reaches this structure both by itself and after a learned potential has taken the relaxation's first steps. No distortion of lower symmetry was looked for, except any that an order of spins or orbitals brings, so the crystal may be unstable against one.", "Its volume ends 6% smaller than in the measured structure from which it began. The calculation leaves out thermal and zero-point expansion.", "The strongest bonds, judged by their lengths, form separate C₁₆H₁₅S₂Br₃ groups, and the shortest contact between those is H–H at 2.14 Å. Between atoms other than H it is C–C at 3.46 Å.", "No moments survive from a start with parallel spins.", "The band gap is direct, at the zone-boundary point k = (0, 0, 0.5). Here k is in the reciprocal axes of the conventional cell."]}, "run_times": {"relaxation_and_ground_state": ["The learned potential PET-MAD, first guess at the structure, which DFT may not use (72 atoms): 58 s on 4 vCPUs (AMD EPYC).", "r²SCAN+rVV10 single point, 2 runs (72 atoms, 12 k-points, spin-polarised): 15 to 33 s each on 16 vCPUs.", "r²SCAN+rVV10 relaxation, 5 runs (72 atoms): from 10 s (12 k-points, 2 steps) to 66 s (12 k-points, 12 steps) on 16 vCPUs, summing to 2.5 min.", "r²SCAN+rVV10 single point with band energies, 3 runs (72 atoms, 12 k-points): from 13 s (bands at 24 k-points) to 32 s (bands at 87 k-points) on 16 vCPUs, summing to 76 s.", "Together these used 77 vCPU-minutes."]}}